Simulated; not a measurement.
{"material": "Pm-3m PdCu₃(111) on Pm-3m YZn(111)", "family": "joints between two conductors", "design": {"substrate": "YZn", "film": "PdCu3", "fit": 1}, "method": "One abrupt interface between two stoichiometric slabs in vacuum, at 0 K, with the film strained to the substrate. Indices are on the axes of each space group's standard setting. Each crystal was relaxed beforehand in r²SCAN+rVV10 in VASP. The learned potential PET-MAD ranked its faces and endings, and with D3 chose the arrangement, and but for magnetic metals and some other magnets set the film's thinning and inner displacements and each slab's far face, which DFT holds as they are. r²SCAN+rVV10 in our DFT code (PAW, 480 eV, dipole correction) relaxed up to 6 Å on each side of the interface, and the same atoms of each slab alone, for up to three pairs of endings. The values are those of the pair with the highest work of separation less the cost of its two cuts, which is the potential's less what the bare slabs gain in DFT.", "check_against_measurements": {"summary": "The works were compared with published values for 30 pairs. The 6 pairs of solid elements, whose values rest on estimated surface energies, were 0.27 J/m² off (root mean square), but the 24 of a metal on a carbide, nitride or boride, mostly measured as liquid drops and then raised by 28% (the median by which the solid metals' calculated surface energies exceed their liquids' measured surface tensions), were 1.3 J/m² too high on average, and their differences hardly beat predicting none (1.15 against 1.26 J/m²). The work functions of 41 faces, nearly all of elements, were 0.31 eV off, and 0.11 eV too low on average. Works between other compounds, and the distance, are unchecked. About a fifth of the library was added after this comparison: most of its magnets, ordered alloys and semimetals, every crystal of over 24 atoms, and those with Pr, Nd or a noble gas.", "properties": {"work of separation": {"bar": "missed, with an error in a change of 1.18 J/m², against a bar of 0.45 and 1.44 for predicting no change", "least_change_taken_as_resolved": "1.45 J/m²"}, "contact potential": {"bar": "missed, with an error in a change of 0.41 eV, against a bar of 0.30 and 0.82 for predicting no change", "least_change_taken_as_resolved": "0.45 eV"}}}, "warnings": ["Nothing tests how far the two crystals would react in time, or whether this interface could be grown. Other faces, endings or oxygen contents can give very different values."], "substrate": {"formula": "YZn", "space_group": "Pm-3m", "lattice_lengths_A": [3.553, 3.553, 3.553], "face": "(111)", "cells_in_the_ending": 1, "outer_planes_before_relaxing": "Zn, Y at 1.0 Å, Zn at 2.1 Å", "on_the_relaxed_bare_face": "each element's outermost atom lies at a depth of 0.0 Å for Zn and 0.7 Å for Y", "bare_work_function_eV": 3.79}, "film": {"formula": "PdCu3", "space_group": "Pm-3m", "lattice_lengths_A": [3.665, 3.665, 3.665], "face": "(111)", "cells_in_the_ending": 1, "outer_planes_before_relaxing": "PdCu₃, PdCu₃ at 2.1 Å", "on_the_relaxed_bare_face": "each element's outermost atom lies at a depth of 0.0 Å for Pd and 0.1 Å for Cu", "note": "The lattice lengths are the unstrained crystal's, and the bare levels the strained film's.", "bare_work_function_eV": 4.98}, "fit": "1 cell of PdCu₃(111) on 1 of YZn(111), with [1-10] along [10-1], in 21.9 Å² and 36 atoms; the film is strained by −3.1% and −3.1% in the plane and +2.1% along its normal", "values": {"work_of_separation_J_per_m2": 3.37, "shortest_distance_across_A": 2.44, "contact_potential_eV": 1.19}, "standard_errors": {}, "definitions": {"work_of_separation_J_per_m2": "The energy to part the interface into two relaxed slabs, with the film still strained.", "shortest_distance_across_A": "The shortest distance between an atom of the substrate and one of the film.", "contact_potential_eV": "The film's work function less the substrate's, on the bare faces that join."}, "search": ["the learned potential PET-MAD, with D3's dispersion, relaxed 32 placings of 2 pairs of endings, and has a work of separation of 3.50 J/m² for this one", "YZn ends, before relaxing and in one cell of its face, in Zn, Y at 1.0 Å, Zn at 2.1 Å", "PdCu₃ ends, before relaxing and in one cell of its face, in PdCu₃, PdCu₃ at 2.1 Å"], "other_endings": ["in the same DFT with YZn ending in Y, Zn at 1.0 Å, Y at 2.1 Å, which ranks 0.35 J/m² behind: contact potential +2.41 eV and work of separation 3.02 J/m², with a bare work function of 2.56 eV for YZn and Cu–Zn nearest across (its joined cell's furthest atom, of Pd, moved 1.08 Å)"], "bonding": "shortest distance across 2.44 Å (Cu–Zn, the film's atom first); contacts within 1.17 times their covalent radii and 0.7 Å of both atoms' shortest: Cu–Zn 13.7 per nm² at 2.44–2.46 Å, Pd–Zn 13.7 per nm² at 2.62–3.04 Å, Cu–Y 13.7 per nm² at 2.94–2.95 Å, Pd–Y 13.7 per nm² at 3.26–3.28 Å", "structure": {"cell_A": [[5.025, 0.0, 0.0], [-2.512, 4.351, 0.0], [0.0, 0.0, 38.4]], "symbols": "Y Zn Y Zn Y Zn Y Zn Y Zn Y Zn Pd Cu Cu Cu Pd Cu Cu Cu Pd Cu Cu Cu Pd Cu Cu Cu Pd Cu Cu Cu Pd Cu Cu Cu", "substrate_atoms": 12, "positions_from_the_learned_potential_A": [[2.51, 4.35, 7.46], [-0.0, 2.9, 8.34], [2.51, 1.45, 9.39], [0.0, 0.0, 10.42], [-0.0, 2.9, 11.46], [2.51, 1.45, 12.47], [2.51, 4.35, 13.49], [-0.0, 2.9, 14.61], [2.51, 1.45, 15.45], [0.0, 0.0, 16.58], [0.0, 2.9, 17.79], [2.51, 1.46, 18.35], [2.52, 1.46, 30.94], [1.28, 3.65, 30.89], [-1.27, 3.65, 30.89], [0.0, 1.45, 30.89], [0.0, 2.92, 28.77], [1.26, 0.74, 28.78], [3.77, 0.74, 28.78], [2.52, 2.91, 28.78], [0.01, 0.01, 26.65], [-1.25, 2.19, 26.64], [1.26, 2.19, 26.64], [2.52, 0.01, 26.64], [2.52, 1.46, 24.48], [1.27, 3.64, 24.52], [-1.26, 3.64, 24.52], [0.0, 1.45, 24.52], [0.0, 2.91, 22.42], [1.24, 0.72, 22.34], [3.8, 0.72, 22.34], [2.52, 2.94, 22.34], [0.0, 0.01, 19.18], [-1.25, 2.18, 20.32], [1.26, 2.18, 20.32], [2.51, 0.01, 20.32]], "relaxed_positions_A": [[2.51, 4.35, 7.46], [-0.0, 2.9, 8.34], [2.51, 1.45, 9.39], [0.0, 0.0, 10.42], [-0.0, 2.9, 11.46], [2.51, 1.45, 12.47], [2.51, 4.35, 13.5], [-0.01, 2.91, 14.55], [2.5, 1.46, 15.43], [0.01, -0.0, 16.65], [0.0, 2.9, 17.75], [2.51, 1.46, 18.33], [2.5, 1.47, 30.96], [1.26, 3.65, 30.91], [-1.28, 3.65, 30.91], [-0.01, 1.45, 30.91], [-0.01, 2.92, 28.79], [1.25, 0.75, 28.8], [3.75, 0.75, 28.8], [2.5, 2.91, 28.8], [-0.01, 0.02, 26.67], [-1.27, 2.19, 26.66], [1.25, 2.19, 26.66], [2.5, 0.02, 26.66], [2.51, 1.46, 24.49], [1.26, 3.64, 24.52], [-1.26, 3.64, 24.52], [0.0, 1.45, 24.52], [0.02, 2.9, 22.41], [1.25, 0.71, 22.34], [3.8, 0.72, 22.34], [2.53, 2.93, 22.34], [0.02, -0.0, 19.27], [-1.25, 2.17, 20.31], [1.27, 2.18, 20.31], [2.53, 0.0, 20.31]], "largest_force_eV_per_A": 0.022}, "run_times": ["structure search with the learned potential PET-MAD and D3 (36 atoms): 112 s on 16 vCPUs (AMD EPYC).", "r²SCAN+rVV10 relaxation of a slab in our DFT code, 5 runs (12 to 36 atoms): 15 to 160 s each on 16 vCPUs (AMD EPYC, Intel Xeon).", "r²SCAN+rVV10 single point of a slab in our DFT code, 5 runs (12 to 36 atoms): 11 to 182 s each on 16 vCPUs (AMD EPYC, Intel Xeon)."]}